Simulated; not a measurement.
{"formula": "Ba5AlI5", "space_group": "C2/m", "property": "electric field gradients and quadrupole couplings", "method": {"name": "r²SCAN+rVV10", "program": "dft", "known_error": "In our tests on 74 crystals, 83 quadrupole couplings of various elements lay typically 10% from the measured ones, and within 25% four times in five, though small ones can be far off."}, "notes": ["The gradients are for atoms at rest. Vzz is the tensor's principal value of largest size. A coupling is the size of eQVzz/h, for the isotope's tabulated quadrupole moment Q (Stone, IAEA, INDC(NDS)-0833, 2021). A site's number counts its element's sites in the structure's order.", "Spin–orbit coupling is left out, which can move the gradients at and beside I. In our tests it moved some heavy elements' by next to nothing, and Bi's in Bi₂Se₃ by over half."], "caution": "Some of these results are doubtful; see the notes after them.", "values": {"sites": {"Ba1": {"Vzz_1e21_V_per_m2": -16.4, "asymmetry": 0.06, "isotope": "137Ba", "quadrupole_coupling_size_MHz": 93.8, "highest_NQR_line_MHz": 46.9}, "Ba2": {"Vzz_1e21_V_per_m2": -7.83, "asymmetry": 0.04, "isotope": "137Ba", "quadrupole_coupling_size_MHz": 44.7, "highest_NQR_line_MHz": 22.4}, "Ba3": {"Vzz_1e21_V_per_m2": -8.12, "asymmetry": 0.05, "isotope": "137Ba", "quadrupole_coupling_size_MHz": 46.4, "highest_NQR_line_MHz": 23.2}, "Al": {"Vzz_1e21_V_per_m2": 0.96, "asymmetry": 0.57, "isotope": "27Al", "quadrupole_coupling_size_MHz": 3.42, "highest_NQR_line_MHz": 0.97}, "I1": {"Vzz_1e21_V_per_m2": -9.08, "asymmetry": 0.17, "Vzz_axis": "along b", "isotope": "127I", "quadrupole_coupling_size_MHz": 151, "highest_NQR_line_MHz": 45.1}, "I2": {"Vzz_1e21_V_per_m2": -3.43, "asymmetry": 0.67, "Vzz_axis": "at 89° to its shortest bond (to Ba)", "isotope": "127I", "quadrupole_coupling_size_MHz": 57.0, "highest_NQR_line_MHz": 15.9}, "I3": {"Vzz_1e21_V_per_m2": -2.63, "asymmetry": 0.1, "Vzz_axis": "towards a neighbouring Ba", "isotope": "127I", "quadrupole_coupling_size_MHz": 43.8, "highest_NQR_line_MHz": 13.1}}}, "structure": {"cell": {"a": 15.808, "b": 6.982, "c": 10.022, "beta": 109.04}, "sites": [["Ba", "2a", 0, 0, 0], ["Ba", "4i", 0.3455, 0, 0.684], ["Ba", "4i", 0.3441, 0, 0.1573], ["Al", "2b", 0, 0.5, 0], ["I", "2d", 0, 0.5, 0.5], ["I", "4i", 0.166, 0, 0.8236], ["I", "4i", 0.1799, 0, 0.34]], "relaxed_in": "r²SCAN+rVV10", "starting_structure": "a calculated one from the Alexandria database"}, "ground_state": {"method": "r²SCAN+rVV10", "program": "dft", "energy_above_hull_meV_per_atom": 39, "magnetic_order": "none"}, "notes_on_the_results": {"notes": ["By Löwdin's projections, I1's p orbital along the axis of Vzz holds 1.86 electrons, and the two across it 1.75 each on average; I2's p orbital along the axis of Vzz holds 1.79 electrons, and the two across it 1.76 each on average; I3's p orbital along the axis of Vzz holds 1.80 electrons, and the two across it 1.76 each on average. These counts move charge from anions to cations, so they compare only between sites with like neighbours, and to about 0.03 electron. In our tests an imbalance of under 0.2 electron followed the gradient poorly.", "At Ba1, Ba2, Ba3 and Al, a coarser mesh of k-points may change the gradient by up to a quarter, or by 0.04 × 10²¹ V/m² where it is small."]}, "run_times": {"this_property": ["r²SCAN+rVV10 single point with electric field gradients, 2 runs (11 atoms): 27 s (200 k-points) and 60 s (420 k-points) on 16 vCPUs (Intel Xeon).", "r²SCAN+rVV10 single point (11 atoms, 200 k-points): 64 s on 16 vCPUs (Intel Xeon).", "Together these used 40 vCPU-minutes."]}}